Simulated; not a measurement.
{"formula": "Ba2ZnS3", "space_group": "Pnma", "property": "relaxed structure and formation energy", "method": {"name": "r²SCAN+rVV10", "program": "dft", "known_error": "On compounds with a large volume per atom in our tests, it missed measured formation enthalpies by 0.06 eV per atom and volumes by 1.7% on average. Its competing phases and elements may have used any of our builds. Put on one zero, their energies agreed within 0.13 meV per atom in nine of ten, but about one magnetic run in fifty ended in another state."}, "notes": ["A learned potential took the relaxation's first steps, and DFT finished it. No distortion of lower symmetry was looked for, except any that an order of spins or orbitals brings, so the crystal may be unstable against one.", "The hull is built from a list of measured and predicted phases of these elements, in the same method. Most of those were relaxed by a learned potential and then loosely by DFT, which in a few left the potential's cell as it was.", "A label such as Ba1 counts that element's sites, in the structure's order.", "The formation energy is relative to bcc Ba, hcp Zn and orthorhombic S₈.", "The relaxed crystal is itself among the listed phases, one from the Materials Project.", "The gap in r²SCAN+rVV10 is typically 20 to 30% too narrow, by our tests."], "values": {"formation_energy_eV_per_atom": -1.981, "energy_above_hull_meV_per_atom": 0, "cohesive_energy_eV_per_atom": 4.54, "band_gap_eV": 2.37, "gap_is_direct": true, "least_direct_gap_eV": 2.37, "density_g_per_cm3": 4.58, "volume_Å3_per_atom": 26.36, "magnetic_order": "none", "dimensions_of_bonding": 3, "is_polar": false, "nearest_neighbours_Å": {"Zn–S": 2.33, "Ba–S": 3.08}, "neighbours": {"Ba1": "7 S (4 at 3.14, 2 at 3.23 and 1 at 3.25 Å) [1 more S at 4.06 Å]", "Ba2": "7 S at 3.08 to 3.34 Å", "Zn": "4 S (1 at 2.33, 1 at 2.35 and 2 at 2.46 Å) [ZnS₄ tetrahedron, angles 107 to 119°]", "S1": "1 Zn at 2.35 Å and 5 Ba (4 at 3.14 and 1 at 3.18 Å)", "S2": "1 Zn at 2.33 Å and 5 Ba (2 at 3.08, 2 at 3.23 and 1 at 3.34 Å)", "S3": "2 Zn at 2.46 Å (119° apart) and 4 Ba (1 at 3.25, 2 at 3.27 and 1 at 3.28 Å)"}, "shortest_distances_of_other_pairs_Å": {"Ba–Zn": 3.53}, "lowest_mixture_of_other_formulas": [{"formula": "BaS", "space_group": "Fm-3m", "share_of_atoms": 0.667, "formation_energy_eV_per_atom": -2.448, "structure_is_from": "the Materials Project"}, {"formula": "ZnS", "space_group": "F-43m", "share_of_atoms": 0.333, "formation_energy_eV_per_atom": -0.973, "structure_is_from": "the Materials Project"}], "energy_above_that_mixture_meV_per_atom": -24}, "measured": ["Measured: band gap 3.18 eV (powder, optical absorption spectrum).", "Measured: density 4.52 g/cm³ (orthorhombic, calculated from lattice parameters).", "Measured: volume 26.74 Å³/atom (diffraction)."], "structure": {"cell": {"a": 8.78, "b": 4.242, "c": 16.987}, "sites": [["Ba", "4c", 0.0808, 0.25, 0.2124], ["Ba", "4c", 0.2481, 0.25, 0.9553], ["Zn", "4c", 0.1358, 0.25, 0.6348], ["S", "4c", 0.1813, 0.25, 0.771], ["S", "4c", 0.3714, 0.25, 0.5714], ["S", "4c", 0.491, 0.25, 0.102]], "relaxed_in": "r²SCAN+rVV10", "before_relaxation": {"source": "a calculated one from the Materials Project", "space_group": "Pnma", "cell": {"a": 8.878, "b": 4.281, "c": 17.174}, "sites": [["Ba", "4c", 0.0815, 0.25, 0.2131], ["Ba", "4c", 0.2481, 0.25, 0.9557], ["Zn", "4c", 0.1358, 0.25, 0.6352], ["S", "4c", 0.1798, 0.25, 0.7703], ["S", "4c", 0.3691, 0.25, 0.5721], ["S", "4c", 0.4906, 0.25, 0.1022]]}}, "notes_on_the_results": {"notes": ["Through its 7 S, Ba1 shares faces with 2 Ba, edges with 7 Ba and 4 Zn, and corners with 7 Ba. Through its 7 S, Ba2 shares edges with 11 Ba and 3 Zn, and corners with 3 Ba and 4 Zn. Through its 4 S, Zn shares edges with 7 Ba, and corners with 4 Ba and 2 Zn (Zn–S–Zn 119°).", "No moments survive from a start with parallel spins.", "The band gap is direct, at Γ."]}, "run_times": {"relaxation_and_ground_state": ["The learned potential PET-MAD, first guess at the structure, which DFT may not use (24 atoms): 17 s on 4 vCPUs (AMD EPYC).", "r²SCAN+rVV10 single point, 2 runs (24 atoms): 12 s (16 k-points, spin-polarised) and 12 s (72 k-points) on 16 vCPUs (AMD EPYC).", "r²SCAN+rVV10 relaxation (24 atoms, 16 k-points, 5 steps): 12 s on 16 vCPUs (AMD EPYC).", "r²SCAN+rVV10 single point with band energies (24 atoms, 16 k-points, bands at 32 k-points): 15 s on 16 vCPUs (AMD EPYC).", "r²SCAN+rVV10 single point with band energies (24 atoms, 16 k-points, bands at 4 k-points): 18 s on 4 vCPUs (AMD EPYC).", "Together these used 16 vCPU-minutes."]}}